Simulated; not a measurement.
{"formula": "BPSe4", "space_group": "P222", "property": "phonon spectrum", "method": {"name": "harmonic phonons by finite displacements in r²SCAN+rVV10", "program": "Our DFT code for the forces and phonopy 4.13 for the interpolation, with our own scripts for the force constants and sums", "known_error": "In our tests of r²SCAN, 11 of 136 crystals with a measured structure had an imaginary mode, and in 7 crystals whose lowest mode was at 20i to 73i cm⁻¹, VASP's lay within 9 cm⁻¹ of it."}, "notes": ["The LO–TO splitting is from Born charges and ε∞ found by perturbation theory in our DFT code with r²SCAN.", "The optical frequencies at Γ are without the shift of the longitudinal modes.", "The zone's boundary is listed only where a wave doubles the cell.", "A negative frequency is an imaginary one.", "Wavevectors q are in the reciprocal axes of the conventional cell.", "The remaining notes are on the crystal's structure and ground state.", "The gap in r²SCAN+rVV10 is typically 20 to 30% too narrow, by our tests."], "caution": "Some of these results are doubtful; see the notes after them.", "structure": {"cell": {"a": 5.69, "b": 5.697, "c": 8.928}, "sites": [["B", "1a", 0, 0, 0], ["B", "1f", 0.5, 0, 0.5], ["P", "1b", 0.5, 0, 0], ["P", "1h", 0.5, 0.5, 0.5], ["Se", "4u", 0.2293, 0.208, 0.8786], ["Se", "4u", 0.2939, 0.2319, 0.3766]], "relaxed_in": "r²SCAN+rVV10", "starting_structure": "a calculated one from the Open Quantum Materials Database"}, "values": {"has_imaginary_modes": null, "highest_frequency_cm-1": 668, "optical_frequencies_at_gamma_cm-1": [51, 51, 53, 66, 69, 92, 100, 101, 102, 110, 127, 138, 140, 148, 152, 212, 214, 217, 219, 254, 259, 388, 390, 395, 396, 432, 438, 557, 568, 573, 591, 643, 661], "highest_longitudinal_frequency_at_gamma_cm-1": 668, "frequencies_at_zone_boundary_cm-1": {"q = (0, 1/2, 0)": [-3, 36, 40, 48, 50, 65, 76, 77, 82, 92, 92, 106, 124, 145, 148, 149, 152, 155, 157, 213, 219, 236, 252, 257, 390, 392, 405, 416, 430, 503, 565, 568, 573, 592, 629, 659], "q = (1/2, 0, 0)": [10, 34, 40, 40, 48, 68, 79, 84, 85, 85, 90, 103, 127, 142, 145, 151, 154, 155, 159, 211, 217, 238, 252, 257, 395, 398, 401, 406, 436, 487, 557, 570, 581, 595, 641, 653], "q = (0, 1/2, 1/2)": [26, 39, 40, 44, 49, 60, 77, 85, 86, 88, 92, 104, 122, 141, 146, 148, 154, 155, 157, 213, 219, 235, 252, 257, 388, 392, 407, 417, 430, 497, 566, 568, 573, 592, 628, 660], "q = (0, 0, 1/2)": [27, 28, 36, 37, 40, 41, 67, 74, 89, 93, 97, 104, 121, 125, 138, 141, 148, 150, 212, 214, 217, 219, 256, 257, 388, 393, 395, 396, 431, 438, 559, 567, 574, 591, 643, 661], "q = (1/2, 0, 1/2)": [29, 38, 39, 41, 50, 61, 76, 80, 80, 90, 92, 106, 126, 142, 149, 151, 152, 154, 158, 211, 217, 238, 254, 255, 395, 398, 403, 406, 436, 488, 557, 568, 583, 597, 642, 646], "q = (1/2, 1/2, 0)": [48, 49, 63, 66, 68, 75, 77, 80, 80, 87, 88, 93, 147, 149, 149, 150, 153, 155, 157, 160, 234, 237, 252, 254, 406, 409, 410, 417, 476, 487, 571, 573, 588, 599, 619, 639], "q = (1/2, 1/2, 1/2)": [54, 56, 56, 65, 66, 71, 78, 79, 81, 87, 89, 92, 147, 148, 150, 154, 155, 155, 157, 157, 234, 237, 252, 253, 406, 406, 413, 418, 477, 486, 572, 573, 588, 598, 619, 639]}, "dispersion_cm-1": {"(ζ, 0, 0)": {"ζ = 0": [0, 0, 0, 51, 51, 53, 66, 69, 92, 100, 101, 102, 110, 127, 138, 140, 148, 151, 212, 214, 217, 220, 254, 259, 388, 390, 395, 397, 438, 463, 557, 569, 573, 591, 643, 668], "ζ = 1/12*": [-5, 11, 21, 48, 54, 55, 65, 71, 92, 98, 100, 103, 109, 126, 138, 142, 149, 152, 209, 212, 217, 223, 254, 259, 389, 391, 395, 397, 437, 465, 557, 569, 573, 591, 643, 667], "ζ = 1/4*": [7, 26, 39, 42, 58, 60, 70, 86, 90, 92, 96, 99, 110, 125, 140, 145, 151, 154, 193, 212, 217, 232, 253, 258, 395, 395, 397, 398, 437, 475, 557, 570, 577, 593, 642, 661], "ζ = 1/2": [10, 34, 40, 40, 48, 68, 79, 84, 85, 85, 90, 103, 127, 142, 145, 151, 154, 155, 159, 211, 217, 238, 252, 257, 395, 398, 401, 406, 436, 487, 557, 570, 581, 595, 641, 653]}, "(0, ζ, 0)": {"ζ = 0": [0, 0, 0, 51, 51, 54, 66, 69, 92, 100, 101, 102, 110, 127, 138, 140, 148, 151, 212, 214, 219, 221, 254, 259, 389, 390, 395, 396, 432, 476, 557, 568, 573, 591, 647, 661], "ζ = 1/4*": [9, 27, 41, 43, 55, 64, 69, 84, 90, 92, 99, 101, 106, 122, 143, 146, 152, 152, 192, 213, 219, 231, 253, 258, 390, 391, 400, 406, 431, 489, 561, 568, 573, 591, 639, 660], "ζ = 1/2": [-3, 36, 40, 48, 50, 65, 76, 77, 82, 92, 92, 106, 124, 145, 148, 149, 152, 155, 157, 213, 219, 236, 252, 257, 390, 392, 405, 416, 430, 503, 565, 568, 573, 592, 629, 659]}, "(0, 0, ζ)": {"ζ = 0": [0, 0, 0, 51, 51, 53, 66, 69, 92, 100, 101, 102, 110, 127, 138, 140, 149, 152, 212, 214, 217, 219, 254, 259, 388, 393, 395, 396, 432, 438, 559, 568, 574, 591, 643, 661], "ζ = 1/4*": [16, 17, 20, 46, 47, 48, 66, 72, 91, 95, 98, 103, 116, 127, 138, 141, 148, 151, 212, 214, 217, 219, 255, 258, 388, 393, 395, 396, 431, 438, 559, 567, 574, 591, 643, 661], "ζ = 1/2": [27, 28, 36, 37, 40, 41, 67, 74, 89, 93, 97, 104, 121, 125, 138, 141, 148, 150, 212, 214, 217, 219, 256, 257, 388, 393, 395, 396, 431, 438, 559, 567, 574, 591, 643, 661]}}, "density_of_states": {"bin_width_cm-1": 40, "percent_of_modes": [5, 15, 17, 14, 3, 8, 6, 0, 0, 5, 7, 3, 1, 1, 10, 2, 3], "percent_imaginary": "<0.1"}, "mean_frequency_cm-1": null, "zero_point_energy_meV_per_atom": null, "vibrational_entropy_J_per_K_mol_atoms": null, "isochoric_heat_capacity_J_per_K_mol_atoms": null}, "ground_state": {"method": "r²SCAN+rVV10", "program": "our DFT code", "energy_above_hull_meV_per_atom": 57, "magnetic_order": "none"}, "notes_on_the_results": {"notes": ["The force constants are from frozen waves at 8 distinct wavevectors, on a superlattice that is at least 11 Å across. One more wave was calculated, where the interpolation was imaginary.", "It isn't settled whether any mode is imaginary. The lowest calculated mode is 3i cm⁻¹ at q = (0, 1/2, 0). That mode's stiffness is within the calculation's noise of zero. It has 92% of its kinetic energy on Se. Se moves furthest.", "The sums over the modes don't count as values, since they need every mode to be real, which is in doubt. With every imaginary mode taken as a real one of the same size, the sums over the zone give a mean frequency of 254 cm⁻¹, a zero-point energy of 47.2 meV per atom, and at 298 K an entropy of 31.0 and a heat capacity of 21.1 J/(K·mol of atoms). The lowest gap in the spectrum runs from 238 to 252 cm⁻¹.", "The dispersion's lines are in the reciprocal axes of the conventional cell, and run from Γ up to the wave that doubles the primitive cell. A point with * is interpolated, which is least sure for the lowest branches, and can make a real mode imaginary. At ζ = 0 the longitudinal modes have their shift for that direction. A mode with * that lies below the lowest calculated one may be the interpolation's own error. Here the interpolation may well make the lowest modes too soft."]}, "run_times": {"this_property": ["Our DFT code, r²SCAN+rVV10 single point, 2 runs (12 atoms): 31 s (128 k-points) and 48 s (144 k-points) on 4 vCPUs (Intel Xeon).", "Our DFT code, r²SCAN+rVV10 single point, 101 runs: from 15 s (12 atoms, 128 k-points) to 3.2 min (96 atoms, 18 k-points) on 16 vCPUs (Intel Xeon), summing to 88 min.", "Our DFT code, r²SCAN DFPT permittivity and Born charges with their ground state (12 atoms, 75 k-points, further k-points of its own for the field's response): 56 s on 16 vCPUs (Intel Xeon).", "phonopy, phonon spectrum and thermal properties from given force constants (12 atoms): 3 s on 4 vCPUs (AMD EPYC).", "phonopy, phonon density of states from given force constants (12 atoms): 2 s on 4 vCPUs (AMD EPYC).", "phonopy, phonon dispersion from given force constants (12 atoms): 2 s on 4 vCPUs (AMD EPYC).", "Together these used 24 vCPU-hours."]}}